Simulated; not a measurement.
{"title": "Dissociative adsorption, on bare AlN(10-10): Ti(NMe₂)₄ dissociates at its bond to NMe₂", "sort": "dissociative adsorption", "process": "Steps of this sort occur in chemical vapour and atomic layer deposition. These molecules and this surface are one of many combinations that were calculated for comparison, and need not be a working process.", "equation": "Ti(NMe₂)₄ → Ti(NMe₂)₃* + NMe₂*", "notation": "A star marks what is bound to the surface. NMe₂ is dimethylamido.", "surface": "bare AlN(10-10)", "molecules": ["Ti(NMe₂)₄, tetrakis(dimethylamido)titanium (TDMAT)"], "series": [{"series": "on several surfaces: Ti(NMe₂)₄ dissociates at its bond to NMe₂", "what_changes": "the surface", "here": "bare AlN(10-10)"}, {"series": "on bare AlN(10-10): M(NMe₂)₄ dissociates at its bond to NMe₂", "what_changes": "the central atom M", "here": "Ti"}, {"series": "on bare AlN(10-10): TiL₄ dissociates at its bond to L", "what_changes": "the ligand L", "here": "NMe₂"}], "method": {"slab": "The slab was cut from the bulk crystal, with 4 bilayers and a bare, relaxed back. The lowest 2 are held. The cell has r²SCAN+rVV10's own lattice constants. For this record DFT relaxed all but the 48 held atoms of the slab's 96 (Al₄₈N₄₈), in a periodic cell of 10.56 by 9.95 Å at 118° (0.93 nm²) that is 27.5 Å high.", "dft": "Plane-wave PAW DFT in our DFT code, with a cutoff of 510 eV (around which the plane waves fade out), the Γ point alone, Gaussian smearing of 0.01 eV and a dipole correction. Each gas is one molecule in a box, at the same cutoff. Structures were converged on r²SCAN+rVV10's own forces, to 0.03 eV/Å unless a doubt says otherwise, by our optimiser, in which a learned potential only chooses the next point. Each energy is then a single point with a search for lower electronic states, magnetic ones included. The values in HSE06-D3(BJ), rev-vdW-DF2, RPBE and ωB97M-V are such single points on r²SCAN+rVV10's structures, and not those methods' own minima or saddles. RPBE has no dispersion term, so can put a state that dispersion binds, as it does a large adsorbed molecule, far too high.", "search": "Paths were searched with the potential PET-MAD (PET-MAD-S 1.6, learned from r²SCAN without spin), with D3(BJ) added. From 6 choices of reacting atoms it relaxed 224 poses with the bonds half made, tried to climb from 37 of them to saddles, and drove the bonds from 20 other starts, and found 14 paths, repeats included. The choices were of these sorts: with the molecule's Ti brought to an N atom bonded to three Al, and its N to an Al atom bonded to three N, across the bond between those; with the molecule's Ti brought to an N atom bonded to three Al, and its N to an Al atom bonded to three N; with the molecule's Ti brought to an N atom bonded to four Al, and its N to an Al atom bonded to three N, across the bond between those. A second learned potential made 181 further searches for saddles and relaxed 200 poses of the adsorbed gas. The path that is given began as the second potential's proposal. 5 of the lowest paths were then tried in DFT. The record gives one that runs downhill from the gas if there is one, and otherwise the lowest, preferring those without side reactions. Each saddle has a negative curvature in DFT, and was followed down on both sides. A lower path, or another reaction altogether, may exist. Any barrier between the gas and the path's start wasn't searched for in DFT.", "zero_point_terms": "They are harmonic, from the vibrations of 19 atoms at and around the reacting bonds, with all the others held. Each is for r²SCAN+rVV10's own states, and needn't suit a method whose value is between others. None is given for a value whose free molecule isn't wholly among those atoms.", "warnings": "The optimiser's points go through the program's interface for dynamics, which can warn of a trajectory's energy whenever the search jumps to an unrelated structure. A real change of electronic state at a given structure shows against its single point, and is then listed as a doubt."}, "known_errors": ["This sort of step missed our check against measurements. Against 2 measured activation energies of water's and methanol's sticking on Si(001), with zero-point terms added, r²SCAN+rVV10 was off by 0.45 eV on average (123% of their mean size), and too low in each. On the same structures the error was 0.27 eV (74%) in HSE06-D3(BJ), 0.33 eV (92%) in rev-vdW-DF2, 0.15 eV (40%) in RPBE. An apparent activation energy of sticking is only a rough measure of the saddle's energy from the gas. No precursor was checked.", "In 97 random steps of this kind, searched with one potential, a second search with twice the tries found a path more than 0.1 eV lower, or one with no barrier, in 16, where barriers averaged 0.9 eV. Three slower ones hadn't ended, and neither search can find a mechanism that wasn't among its routes.", "On our structures, mostly of non-metals, VASP's single points repeated 133 of r²SCAN+rVV10's barriers to 0.008 eV on average (1% of their mean size), and 159 reaction energies to 0.012 eV (1%). A finer k-mesh moved such values by under 0.01 eV on average (under 1%), and by 0.17 eV at most.", "Energies are electronic ones, extrapolated to no smearing, with no zero-point, thermal or entropy terms and no spin–orbit coupling. They hold for this slab and coverage, and the slab's size wasn't varied for this case."], "doubts": ["Some of these results are doubtful; see the notes after them."], "reacting_bonds": {"site_and_mechanism": "with the molecule's Ti brought to an N atom bonded to three Al, and its N to an Al atom bonded to three N, across the bond between those", "bonds_to_form": ["Ti97–N93", "N108–Al87"], "bonds_to_break": ["Ti97–N108"], "bonds_free_to_break_or_stay": ["N93–Al87"]}, "outcome": "One saddle was found on the path.", "values": [{"quantity": "barrier", "definition": "The energy of the saddle less that of the path's start.", "eV": {"r²SCAN+rVV10": 1.06, "HSE06-D3(BJ)": 1.11, "rev-vdW-DF2": 1.03, "RPBE": 1.15, "ωB97M-V": 1.14}, "agreement": "The slab's 4 methods with dispersion span 0.11 eV, or 10% of r²SCAN+rVV10's value.", "zero_point_term_to_add_eV": {"r²SCAN+rVV10": -0.02}}, {"quantity": "saddle's energy from the gas", "definition": "The energy of the saddle less that of the reactants apart. It's negative where the saddle lies below the gas's level.", "eV": {"r²SCAN+rVV10": -3.64, "HSE06-D3(BJ)": -4.0, "rev-vdW-DF2": -3.15, "RPBE": -0.32, "ωB97M-V": -3.87}, "agreement": "The slab's 4 methods with dispersion agree on the sign, and span 0.85 eV, or 23% of r²SCAN+rVV10's value. RPBE, without dispersion, has the same sign as r²SCAN+rVV10."}, {"quantity": "reverse barrier", "definition": "The energy of the saddle less that of the path's end.", "eV": {"r²SCAN+rVV10": 1.28, "HSE06-D3(BJ)": 1.32, "rev-vdW-DF2": 1.28, "RPBE": 1.19, "ωB97M-V": 1.22}, "agreement": "The slab's 4 methods with dispersion span 0.10 eV, or 8% of r²SCAN+rVV10's value.", "zero_point_term_to_add_eV": {"r²SCAN+rVV10": 0.0}}, {"quantity": "adsorption energy", "definition": "The energy of the path's start less that of the reactants apart. It's negative where the gas binds, before it reacts. Only places near the reacting sites were searched.", "eV": {"r²SCAN+rVV10": -4.7, "HSE06-D3(BJ)": -5.11, "rev-vdW-DF2": -4.17, "RPBE": -1.48, "ωB97M-V": -5.0}, "agreement": "The slab's 4 methods with dispersion agree on the sign, and span 0.94 eV, or 20% of r²SCAN+rVV10's value. RPBE, without dispersion, has the same sign as r²SCAN+rVV10."}, {"quantity": "reaction energy", "definition": "The energy of the path's end less that of the reactants apart. It's negative where the step releases energy. The product is the minimum in which this path ends, and may not be the lowest.", "eV": {"r²SCAN+rVV10": -4.92, "HSE06-D3(BJ)": -5.32, "rev-vdW-DF2": -4.42, "RPBE": -1.51, "ωB97M-V": -5.08}, "agreement": "The slab's 4 methods with dispersion agree on the sign, and span 0.90 eV, or 18% of r²SCAN+rVV10's value. RPBE, without dispersion, has the same sign as r²SCAN+rVV10."}], "rate_constants": {"about": "log₁₀ of rates in s⁻¹ over one saddle at one site, by harmonic transition-state theory. Each takes its method's energies, and r²SCAN+rVV10's quantum vibrations of the atoms that the zero-point terms cover, with those under 50 cm⁻¹ raised to that. The spread is that of the methods with dispersion. It isn't the whole error, since tunnelling, other paths, anharmonic motion and the other atoms' entropy are left out. None is given where a barrier is too low for the theory, or from a molecule that the method binds by under 3kT. They haven't been checked against measurements, and aren't rates of growth or etching.", "tables": [{"of": "From the path's start over the saddle. The molecule can desorb instead, so this doesn't rank gases by how readily they react.", "rates": [{"celsius": 100, "log10_per_second": {"r²SCAN+rVV10": -1.5, "HSE06-D3(BJ)": -2.2, "rev-vdW-DF2": -1.1, "RPBE": -2.8, "ωB97M-V": -2.5}, "spread_in_decades": 1.4}, {"celsius": 200, "log10_per_second": {"r²SCAN+rVV10": 1.5, "HSE06-D3(BJ)": 1.0, "rev-vdW-DF2": 1.8, "RPBE": 0.5, "ωB97M-V": 0.7}, "spread_in_decades": 1.1}, {"celsius": 300, "log10_per_second": {"r²SCAN+rVV10": 3.4, "HSE06-D3(BJ)": 3.0, "rev-vdW-DF2": 3.7, "RPBE": 2.6, "ωB97M-V": 2.8}, "spread_in_decades": 0.9}, {"celsius": 400, "log10_per_second": {"r²SCAN+rVV10": 4.8, "HSE06-D3(BJ)": 4.4, "rev-vdW-DF2": 5.0, "RPBE": 4.1, "ωB97M-V": 4.2}, "spread_in_decades": 0.8}]}, {"of": "Backwards from the path's end over the saddle.", "rates": [{"celsius": 100, "log10_per_second": {"r²SCAN+rVV10": -4.3, "HSE06-D3(BJ)": -4.9, "rev-vdW-DF2": -4.4, "RPBE": -3.1, "ωB97M-V": -3.5}, "spread_in_decades": 1.4}, {"celsius": 200, "log10_per_second": {"r²SCAN+rVV10": -0.6, "HSE06-D3(BJ)": -1.1, "rev-vdW-DF2": -0.6, "RPBE": 0.3, "ωB97M-V": 0.0}, "spread_in_decades": 1.1}, {"celsius": 300, "log10_per_second": {"r²SCAN+rVV10": 1.8, "HSE06-D3(BJ)": 1.4, "rev-vdW-DF2": 1.8, "RPBE": 2.6, "ωB97M-V": 2.3}, "spread_in_decades": 0.9}, {"celsius": 400, "log10_per_second": {"r²SCAN+rVV10": 3.5, "HSE06-D3(BJ)": 3.2, "rev-vdW-DF2": 3.5, "RPBE": 4.2, "ωB97M-V": 4.0}, "spread_in_decades": 0.8}]}]}, "notes": ["A separate search over sites and conformers found no product of this equation alone that lies more than 0.05 eV below this path's."], "states": {"about": "All of these are r²SCAN+rVV10's, unless a key names another method. An atom's number is its place in the cell, and a bonded neighbour is any atom within about 1.3 times the sum of the covalent radii, which at a saddle can be a mere contact. Energies count from the surface before the step, with any arriving gas far away. An imaginary wavenumber is from DFT's curvature along a direction that the optimiser's model gave, so its size is a lower limit. A slab's gap and edges are those of the whole thin slab at its k-points, surface states and underside included, so they aren't the material's own. Where a molecule has no bound empty level, its LUMO is a state of its box. The dipole is the whole cell's, and is positive where its positive end is on top.", "in_order": [{"state": "the surface before the step", "is": "a minimum", "lengths_Å": {"N93–Al87": 1.76}, "bonded_neighbours_Å": {"Al87": "N93 1.76, N83 1.83, N81 1.83", "N93": "Al87 1.76, Al76 1.83, Al78 1.83"}, "bader_charges_e": {"Al87": 2.43, "N93": -2.42}, "gap_eV": {"r²SCAN+rVV10": 3.15, "HSE06-D3(BJ)": 3.91}, "band_edges_from_the_vacuum_eV": {"r²SCAN+rVV10": {"highest_filled": -5.82, "lowest_empty": -2.67}, "HSE06-D3(BJ)": {"highest_filled": -6.32, "lowest_empty": -2.42}}, "dipole_e_Å": 0.0}, {"state": "the arriving gas", "is": "a molecule of TiC₈H₂₄N₄", "lengths_Å": {"Ti97–N108": 1.91}, "bonded_neighbours_Å": {"Ti97": "N108 1.91, N126 1.91, N117 1.91, N99 1.91", "N108": "C107 1.44, C109 1.45, Ti97 1.91"}, "bader_charges_e": {"Ti97": 2.07, "N108": -1.22}, "homo_lumo_gap_eV": {"r²SCAN+rVV10": 3.47, "HSE06-D3(BJ)": 4.55}}, {"state": "the path's start", "is": "a minimum", "energy_eV": -4.7, "lengths_Å": {"Ti97–N93": 3.84, "N108–Al87": 4.58, "Ti97–N108": 1.93, "N93–Al87": 1.77}, "bonded_neighbours_Å": {"Al87": "N93 1.77, N83 1.82, N81 1.83", "N93": "Al87 1.77, Al78 1.83, Al76 1.84", "Ti97": "N99 1.91, N108 1.93, N95 2.02, N117 2.29, N126 2.29", "N108": "C107 1.45, C109 1.45, Ti97 1.93"}, "bader_charges_e": {"Al87": 2.43, "N93": -2.41, "Ti97": 2.11, "N108": -1.17, "sum over the atoms from the gas": -0.41}, "gap_eV": {"r²SCAN+rVV10": 2.1, "HSE06-D3(BJ)": 3.19}, "dipole_e_Å": 0.66, "other_bonds_since_the_reactants": "Al89–N126, Al90–N117 and N95–Ti97 formed"}, {"state": "the saddle", "is": "a saddle", "energy_eV": -3.64, "lengths_Å": {"Ti97–N93": 3.37, "N108–Al87": 2.58, "Ti97–N108": 1.99, "N93–Al87": 1.77}, "angles_deg": {"N108–Ti97–N93": 56, "Al87–N93–Ti97": 84, "Ti97–N108–Al87": 105, "N93–Al87–N108": 78}, "imaginary_wavenumber_per_cm": 136, "bonded_neighbours_Å": {"Al87": "N93 1.77, N83 1.85, N81 1.87", "N93": "Al87 1.77, Al78 1.80, Al76 1.80", "Ti97": "N99 1.96, N108 1.99, N95 2.00, N126 2.18, N117 2.49, C109 2.49", "N108": "C109 1.46, C107 1.46, Ti97 1.99"}, "bader_charges_e": {"Al87": 2.46, "N93": -2.41, "Ti97": 2.08, "N108": -1.24, "sum over the atoms from the gas": -0.47}, "gap_eV": {"r²SCAN+rVV10": 1.75, "HSE06-D3(BJ)": 2.81}, "dipole_e_Å": 0.81, "other_bonds_since_the_reactants": "Al89–N126, Al90–N117 and N95–Ti97 formed, and Ti97–N117 parted"}, {"state": "the path's end", "is": "a minimum", "energy_eV": -4.92, "lengths_Å": {"Ti97–N93": 2.05, "N108–Al87": 1.89, "Ti97–N108": 3.5, "N93–Al87": 2.0}, "bonded_neighbours_Å": {"Al87": "N81 1.88, N83 1.89, N108 1.89, N93 2.00", "N93": "Al78 1.92, Al87 2.00, Al76 2.05, Ti97 2.05", "Ti97": "N99 1.93, N95 2.02, N93 2.05, N117 2.22, N126 2.28", "N108": "C109 1.42, C107 1.46, Al87 1.89"}, "bader_charges_e": {"Al87": 2.5, "N93": -2.2, "Ti97": 2.06, "N108": -1.4, "sum over the atoms from the gas": -0.72}, "gap_eV": {"r²SCAN+rVV10": 2.2, "HSE06-D3(BJ)": 3.16}, "dipole_e_Å": 0.59, "other_bonds_since_the_reactants": "Al85–H115, Al89–N126, Al90–N117 and N95–Ti97 formed"}]}, "structures": {"about": "Positions in Å of the reacting groups and the atoms that hold them, with the vacuum along +z. The slab is periodic in its plane, so two bonded atoms may be printed a cell apart. The minima and saddles are r²SCAN+rVV10's.", "the path's start": "Al76 2.75 1.45 14.09; Al78 5.46 2.92 14.06; N81 4.18 -1.27 14.01; N83 6.95 0.23 14.02; Al85 2.46 -1.33 14.62; Al87 5.23 0.10 14.61; Al89 8.02 1.48 14.89; Al90 5.62 5.91 14.91; N93 4.41 1.65 14.86; N95 7.11 3.15 14.99; Ti97 7.11 3.37 17.00; C98 9.02 3.76 19.14; N99 8.48 4.32 17.91; C100 9.17 5.55 17.60; H101 10.10 3.60 19.05; H102 8.87 4.45 19.99; H103 8.56 2.81 19.38; H104 9.04 6.29 18.40; H105 8.80 5.97 16.66; H106 10.25 5.39 17.44; C107 4.81 1.76 18.16; N108 5.92 2.67 18.34; C109 5.97 3.11 19.72; H110 3.88 2.21 18.53; H111 4.65 1.52 17.11; H112 4.96 0.83 18.74; H113 6.68 3.92 19.87; H114 6.23 2.28 20.40; H115 4.98 3.48 20.04; C116 4.39 4.76 17.09; N117 5.75 5.19 16.72; C118 6.07 6.30 17.65; H119 4.14 3.80 16.61; H120 3.64 5.53 16.82; H121 4.30 4.59 18.16; H122 6.95 6.86 17.31; H123 5.24 7.01 17.68; H124 6.26 5.93 18.66; C125 7.55 0.21 17.38; N126 8.22 1.38 16.79; C127 9.63 1.35 17.22; H128 6.50 0.17 17.06; H129 8.03 -0.72 17.06; H130 7.55 0.27 18.48; H131 10.12 2.30 16.97; H132 9.70 1.24 18.31; H133 10.18 0.53 16.76", "the saddle": "Al76 2.71 1.46 14.02; Al78 5.47 2.94 14.00; N81 4.22 -1.22 14.08; N83 6.93 0.20 14.05; Al85 2.47 -1.35 14.64; Al87 5.23 0.21 14.76; Al89 8.09 1.41 14.84; Al90 5.62 5.89 14.90; N93 4.34 1.75 14.73; N95 7.13 3.05 15.00; Ti97 6.70 2.73 16.92; C98 6.83 2.41 19.83; N99 7.31 3.22 18.72; C100 8.36 4.09 19.22; H101 7.66 1.89 20.32; H102 6.35 3.04 20.59; H103 6.11 1.66 19.51; H104 7.96 4.83 19.93; H105 8.88 4.62 18.43; H106 9.11 3.50 19.78; C107 5.47 -0.27 17.69; N108 5.60 1.08 17.15; C109 4.45 1.88 17.56; H110 4.42 -0.59 17.60; H111 6.08 -1.00 17.16; H112 5.72 -0.33 18.76; H113 4.61 2.96 17.36; H114 4.26 1.79 18.64; H115 3.57 1.64 16.97; C116 4.72 5.31 17.52; N117 5.92 5.08 16.69; C118 6.96 5.97 17.24; H119 3.84 4.81 17.10; H120 4.47 6.37 17.58; H121 4.87 4.93 18.54; H122 7.95 5.69 16.84; H123 6.77 7.03 16.99; H124 7.00 5.91 18.33; C125 8.50 0.16 17.50; N126 8.43 1.41 16.73; C127 9.62 2.18 17.08; H128 7.91 -0.62 17.03; H129 9.53 -0.20 17.49; H130 8.18 0.32 18.54; H131 9.55 3.23 16.75; H132 9.77 2.19 18.17; H133 10.53 1.71 16.66", "the path's end": "Al76 2.80 1.45 14.14; Al78 5.46 2.94 13.86; N81 4.17 -1.22 14.01; N83 6.90 0.20 14.07; Al85 2.47 -1.35 14.73; Al87 5.29 -0.10 15.02; Al89 7.99 1.49 14.86; Al90 5.60 5.85 14.87; N93 4.58 1.77 15.10; N95 7.05 3.13 14.85; Ti97 5.87 2.64 16.42; C98 4.02 2.15 18.46; N99 5.43 2.44 18.29; C100 6.07 2.52 19.58; H101 3.88 1.18 18.95; H102 3.53 2.92 19.07; H103 3.51 2.11 17.49; H104 5.62 3.31 20.20; H105 7.14 2.74 19.48; H106 5.96 1.58 20.13; C107 5.61 -1.89 17.47; N108 5.03 -0.74 16.78; C109 3.64 -0.75 17.08; H110 5.03 -2.80 17.27; H111 6.62 -2.11 17.12; H112 5.62 -1.72 18.56; H113 3.10 0.13 16.77; H114 3.42 -0.96 18.14; H115 3.10 -1.66 16.58; C116 4.43 5.18 17.35; N117 5.65 4.84 16.59; C118 6.79 5.33 17.39; H119 3.55 4.66 16.94; H120 4.22 6.25 17.30; H121 4.52 4.87 18.40; H122 7.73 5.16 16.86; H123 6.69 6.41 17.58; H124 6.84 4.82 18.36; C125 7.90 0.31 17.55; N126 7.84 1.54 16.77; C127 8.84 2.48 17.31; H128 7.47 -0.51 16.98; H129 8.95 0.05 17.74; H130 7.37 0.39 18.50; H131 8.86 3.42 16.77; H132 8.68 2.68 18.38; H133 9.85 2.02 17.24"}, "notes_on_the_results": {"doubts": ["Another proposed path, which might be lower, came to nothing in DFT. It reacted in another way first.", "In the saddle the molecule comes within 2.2 Å of its periodic image, so the values are those of a crowded layer."]}, "run_times": ["search for the step's paths with the learned potential PET-MAD and D3(BJ) (133 atoms): 5,484 s on 16 vCPUs (Intel Xeon).", "first guesses at the step's saddles with the learned potential PET-MAD and D3(BJ) (133 atoms): 639 s on 16 vCPUs (Intel Xeon).", "searches for saddles and their ends with a learned potential, and not DFT, 3 runs (133 atoms): 44 to 243 s each on one shared H100.", "turning groups about their bonds, with no energies: 2 s on 4 vCPUs (Intel Xeon).", "relaxations with a learned potential, and not DFT, 2 runs (133 atoms): 58 to 73 s each on one shared H100.", "checks of the proposed structures with the learned potential PET-MAD and D3(BJ), 2 runs (133 atoms): 36 to 336 s each on 8 vCPUs (AMD EPYC).", "r²SCAN+rVV10 relaxation in our DFT code, with the learned potential PET-MAD choosing the steps, 7 runs (96 to 133 atoms): 27 to 138 s each on 16 vCPUs (AMD EPYC, Intel Xeon).", "r²SCAN+rVV10 single point in our DFT code, with a search for lower electronic states, 10 runs (96 to 133 atoms): 36 to 144 s each on 16 vCPUs (AMD EPYC, AMD EPYC 9755, Intel Xeon).", "r²SCAN+rVV10 relaxation of a molecule in our DFT code, with the learned potential PET-MAD choosing the steps (37 atoms): 38 s on 16 vCPUs (AMD EPYC).", "r²SCAN+rVV10 single point of a molecule in our DFT code, with a search for lower electronic states (37 atoms): 40 s on 16 vCPUs (AMD EPYC).", "r²SCAN+rVV10 search for saddles and their ends in our DFT code, with the learned potential PET-MAD choosing the steps (133 atoms): 1,656 s on 16 vCPUs (AMD EPYC).", "search for the lowest product with the learned potential PET-MAD and D3(BJ) (133 atoms): 570 s on 16 vCPUs (Intel Xeon).", "rev-vdW-DF2 single point of a molecule in our DFT code, with a search for lower electronic states (37 atoms): 34 s on 16 vCPUs (AMD EPYC).", "RPBE single point of a molecule in our DFT code, with a search for lower electronic states (37 atoms): 15 s on 16 vCPUs (AMD EPYC).", "HSE06-D3(BJ) single point of a molecule in our DFT code, with a search for lower electronic states (37 atoms): 10 s on one H200.", "ωB97M-V single point of a molecule in our DFT code, with a search for lower electronic states (37 atoms): 20 s on one H200.", "rev-vdW-DF2 single point in our DFT code, with a search for lower electronic states (96 atoms): 23 s on 16 vCPUs (AMD EPYC).", "RPBE single point in our DFT code, with a search for lower electronic states (96 atoms): 16 s on 16 vCPUs (AMD EPYC).", "HSE06-D3(BJ) single point in our DFT code, with a search for lower electronic states (96 atoms): 11 s on one H200.", "ωB97M-V single point in our DFT code, with a search for lower electronic states (96 atoms): 16 s on one H200.", "rev-vdW-DF2 single points on 3 structures in our DFT code, with a search for lower electronic states (133 atoms): 227 s on 16 vCPUs (Intel Xeon).", "RPBE single points on 3 structures in our DFT code, with a search for lower electronic states (133 atoms): 101 s on 16 vCPUs (AMD EPYC 9755).", "HSE06-D3(BJ) single points on 3 structures in our DFT code, with a search for lower electronic states (133 atoms): 34 s on one H100.", "ωB97M-V single points on 3 structures in our DFT code, with a search for lower electronic states (133 atoms): 54 s on one H100.", "r²SCAN+rVV10 force constants by finite differences in our DFT code, 5 runs (37 to 133 atoms): 182 to 1,015 s each on 16 vCPUs (AMD EPYC, AMD EPYC 9755, Intel Xeon)."]}